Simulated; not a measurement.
{"material": "amorphous Hf₇₁Si₂₃La₆ oxide", "family": "amorphous high-κ oxides", "design": {"base": "Hf", "second": "Si", "second_percent": 23, "third": "La", "third_percent": 6, "fourth": null, "fourth_percent": 0, "nitrogen": 0}, "nominal_atomic_percent": {"Hf": 23.91, "La": 2.02, "O": 66.33, "Si": 7.74}, "method": "One cell of this glass, which learned potentials quenched from the melt and DFT then relaxed. One cell's values scatter about the glass's. Springs kept the hot anions from pairing. So fast a quench leaves more disorder than a real glass has, and the composition may really crystallise or unmix. VASP then calculated the cells in r²SCAN+rVV10 at one k-point, without spin. A cell counts as relaxed if no force is over 0.15 eV/Å. A learned potential proposes how the ions follow a strain or a field, and directions in which it slides are pinned. That can leave one cell's modulus a fifth too high. The moduli are Voigt's averages, an upper bound. Neighbours are counted within 1.32 times the cation's usual distance to its three nearest anions, and their means are over the cations. The mean bond length averages each kind of bond's median. The formation energy is from the elements' crystals and molecules, whose runs had their own cutoff and k-meshes, with no correction. The electrons' responses are plain r²SCAN's. The spectrum is of independent electrons on a finer mesh, with the empty bands raised by HSE06's shift. Tauc's line is fitted where α is 30,000 to 200,000 per cm, and no gap is given where it ends well below the cells' lowest transitions. The index is at 633 nm, from ε∞ in a finite field, with that spectrum's dispersion.", "check_against_measurements": {"summary": "Against measurements on dense films and bulk glasses of oxides and oxynitrides, this method's mean error, and its root-mean-square error in a change, were: density 1% low and 5% (45 cases); Young's modulus 18% low and 21% (29 cases); index 1% high and 3% (34 cases); dielectric constant κ 3% low and 37% (76 cases); Tauc gap 13% low and 23% (31 cases, and 1 with no value). Over amorphous materials of all sorts, they were 1% high and 2% for 50 bond lengths, and 1% high and 13% for 53 coordination numbers. No formation energy or thermal conductivity was compared.", "properties": {"density": {"bar": "met", "least_change_taken_as_resolved": "12%"}, "Young's modulus": {"bar": "missed, with an error in a change of 21% (23% among films), against a bar of 11% and 64% for predicting no change", "least_change_taken_as_resolved": "26%"}, "refractive index": {"bar": "missed, with an error in a change of 4.1% among films, against a bar of 3.5% and 19% for predicting no change", "least_change_taken_as_resolved": "7%"}, "dielectric constant κ": {"bar": "missed, with an error in a change of 37% (45% among films), against a bar of 15% and 90% for predicting no change", "least_change_taken_as_resolved": "57%"}, "Tauc gap": {"bar": "missed, with an error in a change of 23%, against a bar of 9% and 39% for predicting no change", "least_change_taken_as_resolved": "26%"}, "mean bond length": {"bar": "missed, with an error in a change of 2.7% among films, against a bar of 2% and 22% for predicting no change", "least_change_taken_as_resolved": "4%"}, "mean coordination number": {"bar": "missed, with an error in a change of 13% (15% among films), against a bar of 10% and 69% for predicting no change", "least_change_taken_as_resolved": "17%"}}}, "atoms_in_the_cell": {"Hf": 24, "La": 2, "O": 67, "Si": 8}, "density_g_per_cm3": 7.363, "youngs_modulus_gpa": 117.216, "mean_coordination": 5.824, "mean_bond_length_angstrom": 2.054, "formation_energy_ev_per_atom": -3.505, "static_dielectric_constant": 12.791, "refractive_index": 1.93, "tauc_gap_ev": 5.59, "bulk_modulus_gpa": 98.643, "shear_modulus_gpa": 45.016, "electronic_dielectric_constant": 3.633, "hse06_gap_between_levels_at_gamma_ev": 5.401, "failures": [], "structure_from_the_learned_potential": {"cubic_cell_side_angstrom": 10.985, "positions_angstrom": {"Hf": [[2.821, 5.864, 0.061], [9.936, 1.553, 4.263], [8.696, 9.543, 5.223], [6.294, 9.266, 2.476], [0.226, 7.019, 5.129], [3.975, 2.528, 1.361], [4.462, 6.033, 6.199], [5.099, 9.572, 5.597], [8.522, 2.988, 9.362], [7.991, 6.339, 0.299], [9.353, 1.24, 0.866], [10.89, 9.852, 10.061], [8.969, 6.085, 7.378], [8.194, 6.421, 4.07], [6.782, 1.453, 3.945], [1.54, 0.71, 2.09], [5.75, 4.595, 9.291], [0.081, 7.884, 2.192], [3.283, 8.156, 2.524], [1.703, 7.867, 8.294], [5.219, 5.563, 3.16], [7.01, 3.363, 1.595], [7.022, 3.868, 5.863], [1.5, 9.672, 4.594]], "La": [[3.943, 9.824, 10.149], [1.417, 2.659, 10.043]], "O": [[6.499, 3.684, 3.834], [8.169, 8.386, 9.967], [1.737, 9.713, 9.07], [3.438, 9.391, 4.249], [1.075, 5.219, 5.324], [1.631, 9.67, 2.328], [5.533, 2.091, 5.719], [4.533, 9.336, 1.426], [7.76, 8.36, 3.81], [7.493, 5.596, 2.234], [0.904, 0.486, 4.18], [2.814, 2.248, 5.966], [4.185, 1.942, 8.148], [0.136, 6.224, 7.402], [2.92, 1.857, 2.853], [7.461, 8.089, 1.182], [6.623, 2.567, 8.621], [5.814, 10.618, 3.892], [10.125, 2.777, 10.646], [10.755, 1.661, 2.34], [8.45, 0.105, 3.931], [5.632, 8.88, 8.94], [8.185, 2.321, 5.291], [0.878, 1.164, 7.477], [10.126, 6.482, 3.405], [3.917, 6.388, 1.703], [6.353, 5.898, 5.03], [9.923, 0.153, 5.943], [10.231, 10.155, 8.231], [8.045, 4.359, 7.842], [5.804, 1.787, 2.135], [0.978, 5.324, 10.092], [2.54, 3.875, 0.661], [0.397, 0.476, 0.174], [1.628, 7.544, 3.744], [8.413, 2.265, 2.621], [9.954, 9.049, 0.91], [3.818, 5.358, 4.491], [3.976, 5.118, 9.625], [4.081, 10.967, 6.499], [5.55, 0.345, 9.884], [1.307, 3.688, 7.548], [5.503, 4.664, 7.247], [7.385, 4.444, 10.766], [9.345, 5.783, 9.493], [7.728, 2.085, 0.076], [0.103, 7.759, 9.609], [9.303, 7.526, 5.806], [10.601, 8.963, 4.051], [5.164, 4.238, 1.642], [7.485, 7.297, 7.699], [6.439, 6.527, 9.887], [5.232, 7.69, 3.352], [2.648, 6.036, 7.291], [9.006, 10.699, 10.458], [7.64, 10.473, 1.423], [0.109, 2.685, 5.44], [7.019, 9.768, 6.163], [1.246, 8.489, 6.29], [4.518, 7.923, 6.474], [2.857, 1.133, 0.338], [10.047, 6.464, 0.754], [2.993, 7.486, 9.693], [5.003, 2.897, 10.421], [8.716, 5.092, 5.555], [1.665, 7.369, 1.116], [9.422, 1.732, 8.145]], "Si": [[5.373, 1.771, 9.301], [10.299, 0.567, 7.464], [1.286, 2.392, 6.459], [1.334, 5.174, 6.891], [8.355, 9.404, 0.382], [4.201, 1.592, 6.538], [6.842, 7.918, 9.038], [10.703, 6.288, 10.247]]}}, "structure_relaxed_by_dft": {"cubic_cell_side_angstrom": 10.973, "positions_angstrom": {"Hf": [[2.832, 5.854, 0.076], [9.917, 1.565, 4.243], [8.692, 9.531, 5.209], [6.283, 9.265, 2.466], [0.224, 6.992, 5.114], [3.973, 2.513, 1.365], [4.475, 6.029, 6.189], [5.086, 9.553, 5.574], [8.522, 3.0, 9.357], [7.977, 6.338, 0.292], [9.327, 1.221, 0.872], [10.878, 9.834, 10.042], [8.965, 6.083, 7.372], [8.177, 6.427, 4.069], [6.77, 1.449, 3.945], [1.524, 0.701, 2.082], [5.753, 4.576, 9.279], [0.075, 7.877, 2.188], [3.272, 8.144, 2.534], [1.712, 7.85, 8.276], [5.222, 5.559, 3.155], [7.004, 3.361, 1.596], [7.026, 3.864, 5.863], [1.483, 9.66, 4.598]], "La": [[3.922, 9.81, 10.15], [1.404, 2.667, 10.039]], "O": [[6.502, 3.702, 3.832], [8.156, 8.367, 9.944], [1.737, 9.7, 9.06], [3.423, 9.386, 4.239], [1.087, 5.202, 5.326], [1.614, 9.648, 2.319], [5.539, 2.091, 5.715], [4.512, 9.33, 1.427], [7.759, 8.363, 3.783], [7.468, 5.618, 2.231], [0.881, 0.485, 4.16], [2.824, 2.269, 5.968], [4.2, 1.93, 8.15], [0.144, 6.216, 7.405], [2.915, 1.835, 2.854], [7.428, 8.097, 1.159], [6.632, 2.559, 8.621], [5.8, 10.609, 3.886], [10.115, 2.778, 10.635], [10.74, 1.673, 2.324], [8.437, 0.11, 3.918], [5.603, 8.862, 8.924], [8.18, 2.325, 5.282], [0.886, 1.148, 7.454], [10.108, 6.477, 3.401], [3.946, 6.39, 1.697], [6.344, 5.915, 5.027], [9.908, 0.156, 5.926], [10.218, 10.135, 8.211], [8.035, 4.361, 7.83], [5.803, 1.782, 2.141], [0.987, 5.315, 10.089], [2.551, 3.866, 0.665], [0.387, 0.468, 0.182], [1.62, 7.545, 3.746], [8.404, 2.267, 2.617], [9.935, 9.045, 0.906], [3.816, 5.358, 4.486], [3.981, 5.112, 9.619], [4.072, 10.957, 6.47], [5.559, 0.327, 9.895], [1.303, 3.677, 7.555], [5.495, 4.645, 7.236], [7.387, 4.444, 10.755], [9.338, 5.774, 9.48], [7.72, 2.084, 0.074], [0.115, 7.749, 9.605], [9.289, 7.52, 5.8], [10.579, 8.949, 4.043], [5.152, 4.219, 1.652], [7.459, 7.276, 7.672], [6.431, 6.514, 9.868], [5.226, 7.709, 3.372], [2.662, 6.019, 7.292], [8.989, 10.686, 10.421], [7.654, 10.481, 1.427], [0.104, 2.684, 5.436], [7.008, 9.748, 6.141], [1.227, 8.474, 6.284], [4.468, 7.926, 6.477], [2.85, 1.124, 0.334], [10.032, 6.469, 0.756], [2.988, 7.477, 9.699], [5.014, 2.882, 10.427], [8.71, 5.096, 5.55], [1.674, 7.351, 1.129], [9.429, 1.742, 8.131]], "Si": [[5.389, 1.753, 9.305], [10.286, 0.565, 7.449], [1.287, 2.39, 6.449], [1.344, 5.165, 6.896], [8.337, 9.402, 0.367], [4.205, 1.595, 6.535], [6.822, 7.905, 9.012], [10.696, 6.28, 10.241]]}}, "run_times": ["melt and quench on the learned potential PET-MAD-S 1.6 (with VASP's single points, to correct its pressure), 6 runs (98 to 101 atoms): 6,379 to 7,712 s each on 4 vCPUs (AMD EPYC).", "r²SCAN+rVV10 relaxation in VASP, 6 runs (98 to 101 atoms): 505 to 2,772 s each on 16 vCPUs (AMD EPYC, Intel Xeon).", "r²SCAN response to a field in VASP, 4 runs (98 to 101 atoms): 1,038 to 2,305 s each on 16 vCPUs (AMD EPYC, Intel Xeon).", "r²SCAN+rVV10 force constants in VASP, 4 runs (98 to 101 atoms): 791 to 1,494 s each on 16 vCPUs (AMD EPYC).", "r²SCAN+rVV10 elastic constants in VASP, 6 runs (98 to 101 atoms): 761 to 1,760 s each on 16 vCPUs (AMD EPYC, Intel Xeon).", "HSE06 levels in VASP, 4 runs (98 to 101 atoms): 190 to 408 s each on 16 vCPUs (AMD EPYC, Intel Xeon).", "r²SCAN optical spectrum in VASP, 4 runs (98 to 101 atoms): 795 to 1,044 s each on 16 vCPUs (AMD EPYC, Intel Xeon)."]}